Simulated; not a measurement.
{"formula": "Nb3SeI4Cl3", "space_group": "P3m1", "property": "band gap", "method": {"name": "HSE06, without phonons or spin–orbit coupling, but for the values that name the coupling", "program": "dft", "known_error": "We have no test on such crystals, and in our tests on other compounds of early transition metals HSE06 was usually wider than the measured gap, mostly an edge of absorption, by 0.4 to 1.0 eV."}, "notes": ["The change that spin–orbit coupling makes to the gap is from HSE06 made self-consistent with it."], "structure": {"cell": {"a": 7.409, "c": 6.517}, "sites": [["Nb", "3d", 0.1297, 0.8703, 0], ["Se", "1a", 0, 0, 0.2913], ["I", "1b", "1/3", "2/3", 0.763], ["I", "3d", 0.5032, 0.4968, 0.2393], ["Cl", "3d", 0.8421, 0.1579, 0.7618]], "relaxed_in": "r²SCAN+rVV10", "starting_structure": "a calculated one from the Open Quantum Materials Database"}, "values": {"band_gap_eV": 1.59, "gap_type": "indirect, but nearly direct", "valence_top_at": "Γ", "conduction_bottom_at": "M", "least_direct_gap_eV": 1.62, "least_direct_gap_at": "M", "band_gap_with_spin_orbit_eV": 1.47, "gap_type_with_spin_orbit": "indirect", "least_direct_gap_with_spin_orbit_eV": 1.56}, "ground_state": {"method": "r²SCAN+rVV10", "program": "dft", "energy_above_hull_meV_per_atom": 0, "band_gap_eV": 0.96, "band_gap_with_spin_orbit_eV": 0.93, "magnetic_order": "none"}, "run_times": {"this_property": ["HSE06 single point with band energies, 2 runs (11 atoms): 10 s (18 k-points, bands at 1 k-point) and 74 s (4×4×4 k-mesh, bands at 5 k-points) on 16 vCPUs (Intel Xeon).", "HSE06+SOC single point with band energies (11 atoms, 18 k-points, bands at 1 k-point): 1.9 min on 32 vCPUs (Intel Xeon).", "Together these used 83 vCPU-minutes."]}}